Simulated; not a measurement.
{"series": "Core levels of the products of the adsorption of CF2 on metals with adsorbed O", "what_changes": "the metal, with its usual cover of O", "about": "These values are gathered from the members' own records, and the series may have further members that aren't given here. A pair of members is compared in the methods that have both. The methods disagree on it if two put it in opposite orders, each by more than any stated margin, and it's otherwise too close to tell if one is within that margin. Signs are counted likewise. A percentage is null where the mean size is within the margin. Agreement between methods doesn't show that they're right.", "quantities": [{"quantity": "F 1s binding energy from the Fermi level, in eV", "methods_and_checks": ["Plane-wave PAW DFT in VASP 6.6.1, as the difference of total energies with and without a core hole, corrected on a surface for the hole's periodic images. Each functional takes the same structure, which r²SCAN+rVV10 in our DFT code relaxed, mostly from a learned potential's proposal. Each element's binding energies are tied to one measured line, so the functionals' agreement on their size shows little, and it's their changes between members that test them. The runs have a frozen core, and on our test molecules r²SCAN's 2p shifts of Al, Si, P and S were on average 6 to 7% larger than all-electron PySCF's, by up to 0.6 eV, and some metals' were off by as large a share or more. A small shift whose initial- and final-state parts nearly cancel can be off by a larger one. A member with unlike atoms of an element gives the sort that its note names. Unless the quantity names an element, that atom can be of another element from one member to the next, as the one that binds comes first. Outside metals each face has its own zero, its vacuum level, so a change of binding energy between faces includes that of their potentials, and spectra wouldn't show it as it stands. Members can differ in their site and coverage, and their own records have the known errors."], "members": [{"member": "Ru(0001), with a quarter layer of O in hcp hollows (2×2)", "note": "1s of F, bonded to 2 Ru of the surface; its sort is unchecked against measurements", "r²SCAN": 682.81, "RPBE": 682.85, "PBEsol": 682.98}, {"member": "Ir(111), with a quarter layer of O in fcc hollows (2×2)", "note": "1s of F, bonded to Ir of the surface; its sort is unchecked against measurements", "r²SCAN": 681.88, "RPBE": 682.01, "PBEsol": 682.11}], "agreement": {"margin": 0.1, "all methods": {"on_each_member's_sign": {"agree": 2, "disagree": 0}, "on_each_pair's_order": {"agree": 1, "disagree": 0}}, "RPBE against r²SCAN": {"on_each_member's_sign": {"agree": 2, "disagree": 0}, "on_each_pair's_order": {"agree": 1, "disagree": 0}, "mean_difference": 0.085, "mean_absolute_difference_as_percent_of_the_mean_size": 0.0, "mean_absolute_difference_in_changes_between_members_as_percent_of_their_mean_size": 9.7}, "PBEsol against r²SCAN": {"on_each_member's_sign": {"agree": 2, "disagree": 0}, "on_each_pair's_order": {"agree": 1, "disagree": 0}, "mean_difference": 0.2, "mean_absolute_difference_as_percent_of_the_mean_size": 0.0, "mean_absolute_difference_in_changes_between_members_as_percent_of_their_mean_size": 6.5}}}, {"quantity": "shift from free CF2's F bonded to C, in eV", "methods_and_checks": ["Plane-wave PAW DFT in VASP 6.6.1, as the difference of total energies with and without a core hole, corrected on a surface for the hole's periodic images. Each functional takes the same structure, which r²SCAN+rVV10 in our DFT code relaxed, mostly from a learned potential's proposal. Each element's binding energies are tied to one measured line, so the functionals' agreement on their size shows little, and it's their changes between members that test them. The runs have a frozen core, and on our test molecules r²SCAN's 2p shifts of Al, Si, P and S were on average 6 to 7% larger than all-electron PySCF's, by up to 0.6 eV, and some metals' were off by as large a share or more. A small shift whose initial- and final-state parts nearly cancel can be off by a larger one. A member with unlike atoms of an element gives the sort that its note names. Unless the quantity names an element, that atom can be of another element from one member to the next, as the one that binds comes first. Outside metals each face has its own zero, its vacuum level, so a change of binding energy between faces includes that of their potentials, and spectra wouldn't show it as it stands. Members can differ in their site and coverage, and their own records have the known errors."], "members": [{"member": "Ru(0001), with a quarter layer of O in hcp hollows (2×2)", "note": "1s of F, bonded to 2 Ru of the surface; counted from free CF2's F bonded to C; its sort is unchecked against measurements", "r²SCAN": -7.47, "RPBE": -7.47, "PBEsol": -7.25}, {"member": "Ir(111), with a quarter layer of O in fcc hollows (2×2)", "note": "1s of F, bonded to Ir of the surface; counted from free CF2's F bonded to C; its sort is unchecked against measurements", "r²SCAN": -7.9, "RPBE": -7.87, "PBEsol": -7.68}], "agreement": {"margin": 0.1, "all methods": {"on_each_member's_sign": {"agree": 2, "disagree": 0}, "on_each_pair's_order": {"agree": 1, "disagree": 0}}, "RPBE against r²SCAN": {"on_each_member's_sign": {"agree": 2, "disagree": 0}, "on_each_pair's_order": {"agree": 1, "disagree": 0}, "mean_difference": 0.015, "mean_absolute_difference_as_percent_of_the_mean_size": 0.2, "mean_absolute_difference_in_changes_between_members_as_percent_of_their_mean_size": 7.0}, "PBEsol against r²SCAN": {"on_each_member's_sign": {"agree": 2, "disagree": 0}, "on_each_pair's_order": {"agree": 1, "disagree": 0}, "mean_difference": 0.22, "mean_absolute_difference_as_percent_of_the_mean_size": 2.9, "mean_absolute_difference_in_changes_between_members_as_percent_of_their_mean_size": 0.0}}}, {"quantity": "C 1s binding energy from the Fermi level, in eV", "methods_and_checks": ["Plane-wave PAW DFT in VASP 6.6.1, as the difference of total energies with and without a core hole, corrected on a surface for the hole's periodic images. Each functional takes the same structure, which r²SCAN+rVV10 in our DFT code relaxed, mostly from a learned potential's proposal. Each element's binding energies are tied to one measured line, so the functionals' agreement on their size shows little, and it's their changes between members that test them. The runs have a frozen core, and on our test molecules r²SCAN's 2p shifts of Al, Si, P and S were on average 6 to 7% larger than all-electron PySCF's, by up to 0.6 eV, and some metals' were off by as large a share or more. A small shift whose initial- and final-state parts nearly cancel can be off by a larger one. A member with unlike atoms of an element gives the sort that its note names. Unless the quantity names an element, that atom can be of another element from one member to the next, as the one that binds comes first. Outside metals each face has its own zero, its vacuum level, so a change of binding energy between faces includes that of their potentials, and spectra wouldn't show it as it stands. Members can differ in their site and coverage, and their own records have the known errors."], "members": [{"member": "Ru(0001), with a quarter layer of O in hcp hollows (2×2)", "note": "1s of C in CF, bonded to F, and to 3 Ru of the surface; its sort is unchecked against measurements", "r²SCAN": 284.97, "RPBE": 285.01, "PBEsol": 285.22}, {"member": "Ir(111), with a quarter layer of O in fcc hollows (2×2)", "note": "1s of C in CF, bonded to F, and to O and Ir of the surface; its sort is unchecked against measurements", "r²SCAN": 287.2, "RPBE": 287.06, "PBEsol": 287.23}], "agreement": {"margin": 0.1, "all methods": {"on_each_member's_sign": {"agree": 2, "disagree": 0}, "on_each_pair's_order": {"agree": 1, "disagree": 0}}, "RPBE against r²SCAN": {"on_each_member's_sign": {"agree": 2, "disagree": 0}, "on_each_pair's_order": {"agree": 1, "disagree": 0}, "mean_difference": -0.05, "mean_absolute_difference_as_percent_of_the_mean_size": 0.0, "mean_absolute_difference_in_changes_between_members_as_percent_of_their_mean_size": 8.1}, "PBEsol against r²SCAN": {"on_each_member's_sign": {"agree": 2, "disagree": 0}, "on_each_pair's_order": {"agree": 1, "disagree": 0}, "mean_difference": 0.14, "mean_absolute_difference_as_percent_of_the_mean_size": 0.0, "mean_absolute_difference_in_changes_between_members_as_percent_of_their_mean_size": 9.9}}}, {"quantity": "shift from free CF2's C bonded to 2 F, in eV", "methods_and_checks": ["Plane-wave PAW DFT in VASP 6.6.1, as the difference of total energies with and without a core hole, corrected on a surface for the hole's periodic images. Each functional takes the same structure, which r²SCAN+rVV10 in our DFT code relaxed, mostly from a learned potential's proposal. Each element's binding energies are tied to one measured line, so the functionals' agreement on their size shows little, and it's their changes between members that test them. The runs have a frozen core, and on our test molecules r²SCAN's 2p shifts of Al, Si, P and S were on average 6 to 7% larger than all-electron PySCF's, by up to 0.6 eV, and some metals' were off by as large a share or more. A small shift whose initial- and final-state parts nearly cancel can be off by a larger one. A member with unlike atoms of an element gives the sort that its note names. Unless the quantity names an element, that atom can be of another element from one member to the next, as the one that binds comes first. Outside metals each face has its own zero, its vacuum level, so a change of binding energy between faces includes that of their potentials, and spectra wouldn't show it as it stands. Members can differ in their site and coverage, and their own records have the known errors."], "members": [{"member": "Ru(0001), with a quarter layer of O in hcp hollows (2×2)", "note": "1s of C in CF, bonded to F, and to 3 Ru of the surface; counted from free CF2's C bonded to 2 F; its sort is unchecked against measurements", "r²SCAN": -8.02, "RPBE": -7.84, "PBEsol": -7.59}, {"member": "Ir(111), with a quarter layer of O in fcc hollows (2×2)", "note": "1s of C in CF, bonded to F, and to O and Ir of the surface; counted from free CF2's C bonded to 2 F; its sort is unchecked against measurements", "r²SCAN": -5.28, "RPBE": -5.34, "PBEsol": -5.15}], "agreement": {"margin": 0.1, "all methods": {"on_each_member's_sign": {"agree": 2, "disagree": 0}, "on_each_pair's_order": {"agree": 1, "disagree": 0}}, "RPBE against r²SCAN": {"on_each_member's_sign": {"agree": 2, "disagree": 0}, "on_each_pair's_order": {"agree": 1, "disagree": 0}, "mean_difference": 0.06, "mean_absolute_difference_as_percent_of_the_mean_size": 1.8, "mean_absolute_difference_in_changes_between_members_as_percent_of_their_mean_size": 8.8}, "PBEsol against r²SCAN": {"on_each_member's_sign": {"agree": 2, "disagree": 0}, "on_each_pair's_order": {"agree": 1, "disagree": 0}, "mean_difference": 0.28, "mean_absolute_difference_as_percent_of_the_mean_size": 4.2, "mean_absolute_difference_in_changes_between_members_as_percent_of_their_mean_size": 10.9}}}, {"quantity": "shift from the substrate's own line, of a surface atom that the species has changed, in eV", "methods_and_checks": ["Plane-wave PAW DFT in VASP 6.6.1, as the difference of total energies with and without a core hole, corrected on a surface for the hole's periodic images. Each functional takes the same structure, which r²SCAN+rVV10 in our DFT code relaxed, mostly from a learned potential's proposal. Each element's binding energies are tied to one measured line, so the functionals' agreement on their size shows little, and it's their changes between members that test them. The runs have a frozen core, and on our test molecules r²SCAN's 2p shifts of Al, Si, P and S were on average 6 to 7% larger than all-electron PySCF's, by up to 0.6 eV, and some metals' were off by as large a share or more. A small shift whose initial- and final-state parts nearly cancel can be off by a larger one. A member with unlike atoms of an element gives the sort that its note names. Unless the quantity names an element, that atom can be of another element from one member to the next, as the one that binds comes first. Outside metals each face has its own zero, its vacuum level, so a change of binding energy between faces includes that of their potentials, and spectra wouldn't show it as it stands. Members can differ in their site and coverage, and their own records have the known errors."], "members": [{"member": "Ru(0001), with a quarter layer of O in hcp hollows (2×2)", "note": "3d5/2 of surface Ru bonded to 9 Ru, and to C of the species; its sort is unchecked against measurements", "r²SCAN": -0.38, "RPBE": -0.36, "PBEsol": -0.36}, {"member": "Ir(111), with a quarter layer of O in fcc hollows (2×2)", "note": "4f7/2 of surface Ir bonded to 9 Ir, and to F of the species; its sort is unchecked against measurements", "r²SCAN": -0.02, "RPBE": -0.01, "PBEsol": 0.01}], "agreement": {"margin": 0.1, "all methods": {"on_each_member's_sign": {"agree": 1, "disagree": 0, "too_close_to_tell": 1}, "on_each_pair's_order": {"agree": 1, "disagree": 0}}, "RPBE against r²SCAN": {"on_each_member's_sign": {"agree": 1, "disagree": 0, "too_close_to_tell": 1}, "on_each_pair's_order": {"agree": 1, "disagree": 0}, "mean_difference": 0.015, "mean_absolute_difference_as_percent_of_the_mean_size": 7.5, "mean_absolute_difference_in_changes_between_members_as_percent_of_their_mean_size": 2.8}, "PBEsol against r²SCAN": {"on_each_member's_sign": {"agree": 1, "disagree": 0, "too_close_to_tell": 1}, "on_each_pair's_order": {"agree": 1, "disagree": 0}, "mean_difference": 0.025, "mean_absolute_difference_as_percent_of_the_mean_size": 12.5, "mean_absolute_difference_in_changes_between_members_as_percent_of_their_mean_size": 2.8}}}]}